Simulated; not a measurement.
{"material": "Fm-3m ZrN(100) on Fd-3m LaMg₂(100)", "family": "joints between two conductors", "design": {"substrate": "LaMg2", "film": "ZrN", "fit": 1}, "method": "One abrupt interface between two stoichiometric slabs in vacuum, at 0 K, with the film strained to the substrate. Indices are on the axes of each space group's standard setting. Each crystal was relaxed beforehand in r²SCAN+rVV10 in VASP. The learned potential PET-MAD ranked its faces and endings, and with D3 chose the arrangement, and but for magnetic metals and some other magnets set the film's thinning and inner displacements and each slab's far face, which DFT holds as they are. r²SCAN+rVV10 in our DFT code (PAW, 480 eV, dipole correction) relaxed up to 6 Å on each side of the interface, and the same atoms of each slab alone, for up to three pairs of endings. The values are those of the pair with the highest work of separation less the cost of its two cuts, which is the potential's less what the bare slabs gain in DFT.", "check_against_measurements": {"summary": "The works were compared with published values for 30 pairs. The 6 pairs of solid elements, whose values rest on estimated surface energies, were 0.27 J/m² off (root mean square), but the 24 of a metal on a carbide, nitride or boride, mostly measured as liquid drops and then raised by 28% (the median by which the solid metals' calculated surface energies exceed their liquids' measured surface tensions), were 1.3 J/m² too high on average, and their differences hardly beat predicting none (1.15 against 1.26 J/m²). The work functions of 41 faces, nearly all of elements, were 0.31 eV off, and 0.11 eV too low on average. Works between other compounds, and the distance, are unchecked. About a fifth of the library was added after this comparison: most of its magnets, ordered alloys and semimetals, every crystal of over 24 atoms, and those with Pr, Nd or a noble gas.", "properties": {"work of separation": {"bar": "missed, with an error in a change of 1.18 J/m², against a bar of 0.45 and 1.44 for predicting no change", "least_change_taken_as_resolved": "1.45 J/m²"}, "contact potential": {"bar": "missed, with an error in a change of 0.41 eV, against a bar of 0.30 and 0.82 for predicting no change", "least_change_taken_as_resolved": "0.45 eV"}}}, "warnings": ["Nothing tests how far the two crystals would react in time, or whether this interface could be grown. Other faces, endings or oxygen contents can give very different values."], "substrate": {"formula": "LaMg2", "space_group": "Fd-3m", "lattice_lengths_A": [8.759, 8.759, 8.759], "face": "(100)", "cells_in_the_ending": 1, "outer_planes_before_relaxing": "Mg₂, La at 1.1 Å, Mg₂ at 2.2 Å", "on_the_relaxed_bare_face": "each element's outermost atom lies at a depth of 0.0 Å for Mg and 1.0 Å for La", "bare_work_function_eV": 3.53}, "film": {"formula": "ZrN", "space_group": "Fm-3m", "lattice_lengths_A": [4.58, 4.58, 4.58], "face": "(100)", "cells_in_the_ending": 1, "outer_planes_before_relaxing": "ZrN, ZrN at 2.3 Å", "on_the_relaxed_bare_face": "each element's outermost atom lies at a depth of 0.0 Å for N and 0.2 Å for Zr", "note": "The lattice lengths are the unstrained crystal's, and the bare levels the strained film's.", "bare_work_function_eV": 2.17}, "fit": "4 cells of ZrN(100) on 1 of LaMg₂(100), with [01-1] along [011], in 38.4 Å² and 66 atoms; the film is strained by −4.4% and −4.4% in the plane and +1.4% along its normal", "values": {"work_of_separation_J_per_m2": 1.75, "shortest_distance_across_A": 2.24, "contact_potential_eV": -1.36}, "standard_errors": {}, "definitions": {"work_of_separation_J_per_m2": "The energy to part the interface into two relaxed slabs, with the film still strained.", "shortest_distance_across_A": "The shortest distance between an atom of the substrate and one of the film.", "contact_potential_eV": "The film's work function less the substrate's, on the bare faces that join."}, "search": ["the learned potential PET-MAD, with D3's dispersion, relaxed 30 placings of 3 pairs of endings, and has a work of separation of 1.70 J/m² for this one", "LaMg₂ ends, before relaxing and in one cell of its face, in Mg₂, La at 1.1 Å, Mg₂ at 2.2 Å", "ZrN ends, before relaxing and in one cell of its face, in ZrN, ZrN at 2.3 Å"], "other_endings": ["in the same DFT with LaMg₂ ending in La, Mg₂ at 1.1 Å, La at 2.2 Å, which ranks 0.21 J/m² behind: contact potential −0.77 eV and work of separation 1.55 J/m², with a bare work function of 2.94 eV for LaMg₂ and N–Mg nearest across (its joined cell's furthest atom, of La, moved 0.93 Å)", "in the same DFT with LaMg₂ ending in Mg, La at 1.1 Å, Mg₂ at 2.2 Å (the cut goes through a plane of Mg₂, and leaves it partly filled, with Mg), which ranks 0.34 J/m² behind: contact potential −1.06 eV and work of separation 1.48 J/m², with a bare work function of 3.23 eV for LaMg₂ and N–Mg nearest across (its joined cell's furthest atom, of Mg, moved 1.16 Å)"], "bonding": "shortest distance across 2.24 Å (N–Mg, the film's atom first); contacts within 1.17 times their covalent radii and 0.7 Å of both atoms' shortest: N–Mg 5.2 per nm² at 2.24 Å, N–La 5.2 per nm² at 3.24 Å, Zr–La 5.2 per nm² at 3.35 Å", "structure": {"cell_A": [[6.193, 0.0, 0.0], [0.0, 6.193, 0.0], [0.0, 0.0, 38.4]], "symbols": "La Mg Mg La Mg Mg La Mg Mg La Mg Mg La Mg Mg La Mg Mg Zr N Zr N Zr N Zr N Zr N Zr N Zr N Zr N Zr N Zr N Zr N Zr N Zr N Zr N Zr N Zr N Zr N Zr N Zr N Zr N Zr N Zr N Zr N Zr N", "substrate_atoms": 18, "positions_from_the_learned_potential_A": [[3.1, 3.09, 6.6], [4.66, 6.19, 7.37], [1.53, 6.19, 7.37], [6.19, 3.09, 8.42], [3.1, 1.55, 9.57], [3.1, 4.64, 9.57], [6.19, 0.0, 10.65], [1.55, 3.1, 11.72], [4.65, 3.1, 11.72], [3.1, 0.0, 12.81], [6.19, 4.64, 13.89], [6.19, 1.55, 13.89], [3.09, 3.09, 14.85], [4.67, 6.19, 16.02], [1.53, 6.19, 16.02], [0.01, 3.09, 17.18], [3.1, 1.63, 17.86], [3.1, 4.56, 17.85], [0.01, 4.64, 31.55], [1.56, 6.19, 31.8], [4.65, 6.19, 29.33], [0.01, 4.64, 29.36], [0.01, 4.64, 27.02], [4.65, 3.09, 27.02], [4.65, 6.19, 24.7], [0.01, 4.64, 24.7], [0.0, 4.65, 22.38], [4.65, 6.19, 22.31], [4.68, 6.19, 19.97], [0.01, 4.63, 19.96], [3.1, 4.64, 31.55], [4.65, 6.19, 31.8], [1.55, 6.19, 29.33], [3.1, 4.64, 29.36], [3.1, 4.64, 27.02], [1.55, 3.09, 27.02], [1.55, 6.19, 24.7], [3.1, 4.64, 24.7], [3.1, 4.65, 22.39], [1.56, 6.19, 22.31], [1.53, 6.19, 19.97], [3.1, 4.65, 20.06], [0.01, 1.54, 31.55], [1.56, 3.09, 31.8], [4.65, 3.09, 29.33], [0.01, 1.54, 29.36], [0.01, 1.54, 27.02], [4.65, 6.19, 27.02], [4.65, 3.09, 24.7], [0.01, 1.54, 24.7], [0.01, 1.54, 22.38], [4.65, 3.09, 22.39], [4.65, 3.09, 20.14], [0.01, 1.56, 19.96], [3.1, 1.54, 31.55], [4.65, 3.09, 31.8], [1.55, 3.09, 29.33], [3.1, 1.54, 29.36], [3.1, 1.54, 27.02], [1.55, 6.19, 27.02], [1.55, 3.09, 24.7], [3.1, 1.54, 24.7], [3.1, 1.53, 22.39], [1.56, 3.09, 22.39], [1.56, 3.09, 20.15], [3.1, 1.54, 20.06]], "relaxed_positions_A": [[3.1, 3.09, 6.6], [4.66, 6.19, 7.37], [1.53, 6.19, 7.37], [6.19, 3.09, 8.42], [3.1, 1.55, 9.57], [3.1, 4.64, 9.57], [6.19, 0.0, 10.65], [1.55, 3.1, 11.72], [4.65, 3.1, 11.72], [3.1, 0.0, 12.81], [6.19, 4.65, 13.92], [6.19, 1.55, 13.92], [3.1, 3.1, 14.82], [4.68, 6.19, 16.07], [1.52, 6.19, 16.08], [0.0, 3.1, 17.25], [3.1, 1.63, 17.93], [3.1, 4.56, 17.93], [0.01, 4.64, 31.66], [1.56, 6.19, 31.91], [4.65, 6.19, 29.44], [0.01, 4.64, 29.47], [0.0, 4.64, 27.13], [4.65, 3.09, 27.13], [4.65, 6.19, 24.81], [0.0, 4.64, 24.81], [0.0, 4.65, 22.49], [4.65, 6.19, 22.4], [4.68, 6.19, 20.05], [0.0, 4.63, 20.1], [3.1, 4.64, 31.66], [4.65, 6.19, 31.91], [1.55, 6.19, 29.44], [3.1, 4.64, 29.47], [3.1, 4.64, 27.13], [1.55, 3.09, 27.13], [1.55, 6.19, 24.81], [3.1, 4.64, 24.81], [3.1, 4.65, 22.48], [1.55, 6.19, 22.4], [1.52, 6.19, 20.05], [3.1, 4.65, 20.17], [0.01, 1.54, 31.66], [1.56, 3.09, 31.91], [4.65, 3.09, 29.44], [0.01, 1.54, 29.47], [0.0, 1.54, 27.13], [4.65, 6.19, 27.13], [4.65, 3.09, 24.81], [0.0, 1.54, 24.81], [0.0, 1.54, 22.49], [4.65, 3.09, 22.46], [4.65, 3.09, 20.22], [0.0, 1.55, 20.1], [3.1, 1.54, 31.66], [4.65, 3.09, 31.91], [1.55, 3.09, 29.44], [3.1, 1.54, 29.47], [3.1, 1.54, 27.13], [1.55, 6.19, 27.13], [1.55, 3.09, 24.81], [3.1, 1.54, 24.81], [3.1, 1.54, 22.48], [1.56, 3.09, 22.46], [1.56, 3.09, 20.22], [3.1, 1.54, 20.17]], "largest_force_eV_per_A": 0.029}, "run_times": ["structure search with the learned potential PET-MAD and D3 (66 atoms): 111 s on 16 vCPUs (AMD EPYC).", "r²SCAN+rVV10 relaxation of a slab in our DFT code, 7 runs (18 to 66 atoms): 27 to 328 s each on 16 vCPUs (AMD EPYC, Intel Xeon).", "r²SCAN+rVV10 single point of a slab in our DFT code, 7 runs (18 to 66 atoms): 16 to 131 s each on 16 vCPUs (AMD EPYC, Intel Xeon)."]}